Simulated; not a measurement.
{"formula": "PbZrO3", "space_group": "Pnma", "property": "large polarons", "method": {"name": "r²SCAN, by Fröhlich's model and Feynman's solution of it, from the band masses, the Born charges and the vibrations at Γ", "program": "dft", "known_error": "In our tests on six simple semiconductors and halides, the electrons' coupling lay within 20% of the value that follows from measurements in five (listed by Devreese, arXiv:cond-mat/0004497) and was half of it in CuCl (whose measured phonon we took from memory), and holes, edges of d or f bands and compounds of Pb, Bi or Po weren't tested."}, "notes": ["The values leave out spin–orbit coupling.", "The remaining notes are on the crystal's structure and ground state.", "The gap in r²SCAN is typically 20 to 30% too narrow, by our tests.", "With spin–orbit coupling a gap in r²SCAN is usually too narrow, so it needn't be nearer the real one than the gap without."], "caution": "Some of these results are doubtful; see the notes after them.", "values": {"electron_frohlich_coupling": null, "electron_polaron_binding_meV": null, "electron_polaron_mass_m_e": null, "hole_frohlich_coupling": null, "hole_polaron_binding_meV": null, "hole_polaron_mass_m_e": null, "mean_longitudinal_polar_phonon_meV": null}, "structure": {"cell": {"a": 5.853, "b": 8.255, "c": 5.847}, "sites": [["Pb", "4c", 0.0132, 0.25, 0.4924], ["Zr", "4a", 0, 0, 0], ["O", "4c", 0.4916, 0.25, 0.5703], ["O", "8d", 0.2177, 0.5379, 0.7173]], "relaxed_in": "r²SCAN", "starting_structure": "a calculated one from the Materials Project"}, "ground_state": {"method": "r²SCAN", "program": "dft", "energy_above_hull_meV_per_atom": 46, "magnetic_order": "none"}, "notes_on_the_results": {"notes": ["A vibration at Γ is imaginary, at 45i cm⁻¹, so the crystal would distort. That vibration's kinetic energy is 56% O, 34% Pb and 10% Zr. The model can't be solved with that vibration. ε∞, which doesn't depend on the vibrations, is 5.93.", "The remaining notes are on the crystal's structure and ground state.", "Another structure of this formula, a measured one (COD 2003071) in space group Pbam, lies 12 meV per atom below the crystal."]}, "run_times": {"this_property": ["r²SCAN DFPT Γ-point phonons, permittivity and Born charges with their ground state (20 atoms, 36 k-points, further k-points of its own for the field's response): 58 s on 16 vCPUs (AMD EPYC).", "r²SCAN single point with band energies, 2 runs (20 atoms, 36 k-points, bands at 56 k-points): 9 to 11 s each on 16 vCPUs (AMD EPYC).", "r²SCAN single point with band energies, 2 runs (20 atoms, 36 k-points, bands at 4 k-points): 12 to 13 s each on 4 vCPUs (AMD EPYC).", "Together these used 22 vCPU-minutes."]}}